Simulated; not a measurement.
{"material": "amorphous Al₈₀Hf₂₀ oxide", "family": "amorphous high-κ oxides", "design": {"base": "Al", "second": "Hf", "second_percent": 20, "third": null, "third_percent": 0, "fourth": null, "fourth_percent": 0, "nitrogen": 0}, "nominal_atomic_percent": {"Al": 30.77, "Hf": 7.69, "O": 61.54}, "method": "One cell of this glass, which learned potentials quenched from the melt and DFT then relaxed. One cell's values scatter about the glass's. Springs kept the hot anions from pairing. So fast a quench leaves more disorder than a real glass has, and the composition may really crystallise or unmix. VASP then calculated the cells in r²SCAN+rVV10 at one k-point, without spin. A cell counts as relaxed if no force is over 0.15 eV/Å. A learned potential proposes how the ions follow a strain or a field, and directions in which it slides are pinned. That can leave one cell's modulus a fifth too high. The moduli are Voigt's averages, an upper bound. Neighbours are counted within 1.32 times the cation's usual distance to its three nearest anions, and their means are over the cations. The mean bond length averages each kind of bond's median. The formation energy is from the elements' crystals and molecules, whose runs had their own cutoff and k-meshes, with no correction. The electrons' responses are plain r²SCAN's. The spectrum is of independent electrons on a finer mesh, with the empty bands raised by HSE06's shift. Tauc's line is fitted where α is 30,000 to 200,000 per cm, and no gap is given where it ends well below the cells' lowest transitions. The index is at 633 nm, from ε∞ in a finite field, with that spectrum's dispersion.", "check_against_measurements": {"summary": "Against measurements on dense films and bulk glasses of oxides and oxynitrides, this method's mean error, and its root-mean-square error in a change, were: density 1% low and 5% (45 cases); Young's modulus 18% low and 21% (29 cases); index 1% high and 3% (34 cases); dielectric constant κ 3% low and 37% (76 cases); Tauc gap 13% low and 23% (31 cases, and 1 with no value). Over amorphous materials of all sorts, they were 1% high and 2% for 50 bond lengths, and 1% high and 13% for 53 coordination numbers. No formation energy or thermal conductivity was compared.", "properties": {"density": {"bar": "met", "least_change_taken_as_resolved": "12%"}, "Young's modulus": {"bar": "missed, with an error in a change of 21% (23% among films), against a bar of 11% and 64% for predicting no change", "least_change_taken_as_resolved": "26%"}, "refractive index": {"bar": "missed, with an error in a change of 4.1% among films, against a bar of 3.5% and 19% for predicting no change", "least_change_taken_as_resolved": "7%"}, "dielectric constant κ": {"bar": "missed, with an error in a change of 37% (45% among films), against a bar of 15% and 90% for predicting no change", "least_change_taken_as_resolved": "57%"}, "Tauc gap": {"bar": "missed, with an error in a change of 23%, against a bar of 9% and 39% for predicting no change", "least_change_taken_as_resolved": "26%"}, "mean bond length": {"bar": "missed, with an error in a change of 2.7% among films, against a bar of 2% and 22% for predicting no change", "least_change_taken_as_resolved": "4%"}, "mean coordination number": {"bar": "missed, with an error in a change of 13% (15% among films), against a bar of 10% and 69% for predicting no change", "least_change_taken_as_resolved": "17%"}}}, "atoms_in_the_cell": {"Al": 30, "Hf": 8, "O": 61}, "density_g_per_cm3": 4.927, "youngs_modulus_gpa": 164.77, "mean_coordination": 4.921, "mean_bond_length_angstrom": 1.883, "formation_energy_ev_per_atom": -3.33, "static_dielectric_constant": 11.244, "refractive_index": 1.798, "tauc_gap_ev": 5.973, "bulk_modulus_gpa": 135.11, "shear_modulus_gpa": 63.532, "electronic_dielectric_constant": 3.171, "hse06_gap_between_levels_at_gamma_ev": 5.68, "failures": [], "structure_from_the_learned_potential": {"cubic_cell_side_angstrom": 10.279, "positions_angstrom": {"Al": [[1.745, 5.733, 2.092], [6.282, 10.082, 2.382], [8.877, 6.336, 2.161], [0.156, 7.573, 4.371], [2.911, 8.229, 3.645], [1.05, 9.311, 6.676], [7.449, 2.265, 8.271], [2.268, 7.069, 7.081], [3.849, 5.618, 4.432], [6.267, 1.964, 0.67], [9.03, 9.975, 5.653], [0.795, 1.746, 8.089], [0.056, 9.14, 1.722], [5.922, 3.377, 5.544], [9.416, 1.416, 10.116], [6.718, 0.728, 5.466], [3.527, 0.005, 1.378], [4.968, 7.674, 1.175], [5.04, 7.966, 6.124], [8.076, 8.639, 0.265], [1.496, 3.613, 4.659], [7.117, 5.243, 7.087], [7.26, 7.918, 4.314], [3.972, 4.64, 0.507], [1.371, 0.712, 3.952], [8.362, 4.337, 9.885], [8.906, 4.7, 4.693], [0.065, 4.762, 7.43], [4.952, 6.511, 8.679], [1.781, 9.761, 9.343]], "Hf": [[8.102, 7.941, 7.607], [8.959, 1.877, 2.957], [3.341, 4.047, 7.484], [5.232, 9.832, 8.888], [0.695, 6.668, 9.771], [6.423, 4.778, 2.45], [3.645, 0.946, 5.921], [1.574, 2.584, 1.611]], "O": [[0.176, 5.998, 1.356], [6.785, 2.11, 6.65], [2.707, 6.437, 3.331], [0.965, 1.089, 9.766], [7.291, 1.213, 2.035], [3.835, 8.689, 2.122], [2.748, 4.753, 5.556], [1.105, 8.316, 3.087], [1.856, 0.409, 7.497], [4.744, 9.571, 6.919], [7.05, 9.011, 9.059], [7.883, 2.574, 10.18], [8.291, 1.056, 4.684], [7.436, 9.762, 6.497], [7.892, 5.311, 1.002], [2.864, 9.804, 4.586], [4.011, 6.983, 7.229], [0.496, 2.426, 3.673], [0.451, 0.073, 5.35], [9.267, 1.721, 8.279], [9.92, 4.854, 9.232], [8.187, 3.796, 3.255], [8.924, 8.416, 4.701], [5.537, 3.538, 1.087], [1.936, 4.15, 2.877], [6.674, 7.362, 5.912], [0.042, 4.194, 5.639], [9.931, 2.561, 1.147], [1.366, 7.721, 5.717], [5.083, 0.732, 1.442], [1.133, 8.666, 0.354], [4.976, 5.943, 1.472], [1.53, 5.773, 7.913], [8.928, 8.05, 1.789], [8.914, 6.034, 6.975], [6.368, 9.476, 4.029], [4.272, 7.4, 4.69], [7.407, 4.443, 5.531], [7.517, 4.055, 8.335], [9.043, 10.104, 0.416], [1.322, 3.322, 7.661], [9.685, 9.13, 7.202], [3.423, 10.152, 9.892], [5.228, 4.53, 6.706], [3.889, 2.212, 7.433], [1.752, 8.332, 8.196], [7.25, 6.537, 3.2], [4.697, 7.883, 9.724], [9.733, 6.039, 3.812], [10.23, 0.271, 2.751], [4.275, 4.967, 9.08], [2.9, 3.247, 0.397], [6.468, 8.661, 1.314], [5.151, 4.457, 4.03], [6.604, 6.508, 8.243], [2.379, 0.896, 2.324], [5.258, 1.67, 4.891], [9.108, 7.535, 9.434], [2.377, 2.082, 5.002], [6.075, 1.32, 9.23], [2.5, 5.897, 0.51]]}}, "structure_relaxed_by_dft": {"cubic_cell_side_angstrom": 10.269, "positions_angstrom": {"Al": [[1.741, 5.722, 2.09], [6.284, 10.076, 2.373], [8.866, 6.324, 2.152], [0.161, 7.576, 4.355], [2.905, 8.221, 3.636], [1.059, 9.3, 6.664], [7.432, 2.261, 8.267], [2.268, 7.049, 7.063], [3.841, 5.618, 4.434], [6.255, 1.964, 0.666], [9.027, 9.97, 5.661], [0.785, 1.736, 8.08], [0.045, 9.145, 1.707], [5.912, 3.373, 5.536], [9.392, 1.416, 10.114], [6.713, 0.726, 5.469], [3.522, 0.007, 1.373], [4.962, 7.669, 1.173], [5.041, 7.952, 6.116], [8.068, 8.622, 0.257], [1.499, 3.614, 4.652], [7.097, 5.231, 7.086], [7.261, 7.916, 4.307], [3.973, 4.633, 0.516], [1.373, 0.715, 3.948], [8.365, 4.323, 9.88], [8.897, 4.719, 4.703], [0.067, 4.749, 7.422], [4.942, 6.508, 8.673], [1.777, 9.752, 9.326]], "Hf": [[8.1, 7.928, 7.597], [8.945, 1.886, 2.972], [3.339, 4.04, 7.495], [5.222, 9.823, 8.879], [0.714, 6.659, 9.755], [6.418, 4.772, 2.455], [3.648, 0.946, 5.907], [1.557, 2.572, 1.596]], "O": [[0.176, 5.994, 1.353], [6.768, 2.107, 6.648], [2.686, 6.432, 3.34], [0.957, 1.094, 9.768], [7.288, 1.223, 2.03], [3.834, 8.684, 2.119], [2.743, 4.75, 5.558], [1.106, 8.325, 3.074], [1.855, 0.398, 7.507], [4.743, 9.558, 6.908], [7.04, 9.0, 9.045], [7.866, 2.563, 10.163], [8.289, 1.059, 4.694], [7.432, 9.749, 6.497], [7.88, 5.299, 0.999], [2.848, 9.789, 4.59], [4.01, 6.975, 7.218], [0.505, 2.424, 3.661], [0.453, 0.087, 5.351], [9.249, 1.71, 8.272], [9.918, 4.843, 9.223], [8.192, 3.81, 3.258], [8.92, 8.42, 4.696], [5.526, 3.535, 1.091], [1.942, 4.141, 2.871], [6.675, 7.352, 5.901], [0.048, 4.194, 5.628], [9.896, 2.574, 1.148], [1.365, 7.709, 5.704], [5.082, 0.726, 1.427], [1.129, 8.663, 0.348], [4.973, 5.941, 1.481], [1.539, 5.756, 7.911], [8.918, 8.04, 1.786], [8.909, 6.018, 6.961], [6.374, 9.476, 4.022], [4.274, 7.4, 4.676], [7.397, 4.435, 5.531], [7.507, 4.051, 8.334], [9.034, 10.09, 0.421], [1.316, 3.308, 7.645], [9.687, 9.108, 7.194], [3.417, 10.151, 9.877], [5.215, 4.522, 6.706], [3.883, 2.195, 7.43], [1.756, 8.311, 8.185], [7.241, 6.53, 3.198], [4.687, 7.883, 9.715], [9.72, 6.045, 3.808], [10.222, 0.281, 2.745], [4.278, 4.962, 9.08], [2.892, 3.245, 0.395], [6.463, 8.652, 1.306], [5.139, 4.45, 4.033], [6.594, 6.504, 8.236], [2.387, 0.899, 2.326], [5.258, 1.671, 4.871], [9.1, 7.519, 9.423], [2.38, 2.086, 4.997], [6.061, 1.321, 9.22], [2.503, 5.896, 0.51]]}}, "run_times": ["melt and quench on the learned potential PET-MAD-S 1.6 (with VASP's single points, to correct its pressure), 6 runs (96 to 99 atoms): 2,692 to 5,822 s each on 4 vCPUs (AMD EPYC, Intel Xeon).", "r²SCAN+rVV10 relaxation in VASP, 6 runs (96 to 99 atoms): 263 to 454 s each on 16 vCPUs (AMD EPYC).", "r²SCAN response to a field in VASP, 4 runs (96 to 99 atoms): 753 to 1,265 s each on 16 vCPUs (AMD EPYC).", "r²SCAN+rVV10 force constants in VASP, 4 runs (96 to 99 atoms): 501 to 796 s each on 16 vCPUs (AMD EPYC).", "r²SCAN+rVV10 elastic constants in VASP, 6 runs (96 to 99 atoms): 636 to 995 s each on 16 vCPUs (AMD EPYC, Intel Xeon).", "HSE06 levels in VASP, 4 runs (96 to 99 atoms): 103 to 195 s each on 16 vCPUs (AMD EPYC, Intel Xeon).", "r²SCAN optical spectrum in VASP, 4 runs (96 to 99 atoms): 310 to 921 s each on 16 vCPUs (AMD EPYC, Intel Xeon)."]}